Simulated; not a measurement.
{"film": "amorphous In–Ga oxide (In:Ga = 2:1)", "defect": "two H in an oxygen vacancy", "method": "Plane-wave PAW DFT in VASP 6.6.1, with the potentials In_d, Ga_d_GW, Zn, O and H, at 450 eV, in a periodic amorphous cell of about 72 metal atoms, made self-consistent at the one k-point (¼, ¼, ¼). Each run begins with a rough one in PBEsol, which in a charged cell gives a BRMIX warning, as it starts from neutral atoms. Every run is a single point at a structure that r²SCAN relaxed in our DFT code, in a cell that a learned potential had quenched. A defect's structure is a minimum from a search about one site. It needn't be the lowest there, nor its charge the stable one. The cell has one defect for about 100 O, and a uniform background cancels any charge. Its O are matched to the perfect film's by the least movement, which also names any vacant site, and a distance from the defect is from the nearest of that site and its H. r²SCAN and LAK are meta-GGAs, and HSE06 is a screened hybrid. A shift is a core electron's binding energy, as XPS sees it, less its element's mean in the perfect cell. An initial-state shift has no hole, and is that of the depth of r²SCAN's 1s level, for the metals too. A shift with the hole comes from the cost in total energy of taking an electron from one atom's O 1s, In 3d, Ga 2p or Zn 2p shell and out of the cell, while the valence electrons relax, without spin, and the atoms and the other core electrons are held. That cost less the 1s level's depth is set against its mean over eight O, or two atoms of that metal, drawn at random from the perfect cell, and the difference is added to the initial-state shift. A defect's cell is aligned with the perfect one on the levels of the half of the atoms that lie furthest from the defect. The atoms described are any hydroxyl's O, the nearest metal to any H on metal and, where electrons are trapped, the nearby metal or pair of metals whose spheres gain most s electrons in r²SCAN. Beside an H, those must also match the metals that hold the electrons in our DFT code. If that leaves no O or no metal, the most changed one is added, which is that within 4 Å whose 1s level the defect moves most, up or down. In, Ga and Zn count as bonded to O within 2.65, 2.35 and 2.5 Å, and to H within 2.45, 2.2 and 2.25, and H to O within 1.3.", "film's_making": "The film is modelled by 8 cubic, periodic and stoichiometric cells of 180 atoms, with no surface and no hydrogen of their own. A learned potential cooled each from a melt, at 10 K/ps from 1,900 to 700 K, at no pressure. r²SCAN relaxed the cells to zero pressure, though a cube keeps a shear stress of about 1 GPa, and aged them: it put a vacancy (neutral, and +2) or a proton at each O, or a hydride beside each metal atom, relaxed, undid that and relaxed again, and kept any form that was over 0.04 eV lower with no O–O or metal–metal bond. A wider search can still find lower ones. A sputtered or ALD film isn't made so, and its structure may differ.", "known_errors": "An initial-state shift can have the wrong sign beside a defect: in our first 450 or so defects, r²SCAN's hole added 0.4 to 1.0 eV at a hydroxyl, and took 0.3 to 1.0 eV from a metal with trapped electrons, 0.2 ± 0.1 from a hydride's metal and 0.1 ± 0.2 from an O beside a vacancy. Beside a charged defect that was alone, with no free carriers, the shifts would be roughly 0.2 eV higher for each positive charge and lower for each negative one, which can be 100% of them, and that isn't added. The few drawn atoms leave the zero of the shifts with a hole unsure by about 0.04 eV, or 8% of a shift of 0.5 eV. In five defects' cells, a cutoff of 600 eV or four k-points moved r²SCAN's shifts by at most 0.01 eV, or 2% of their mean size. Between gases, such shifts were within about 5% of those of PySCF with all electrons, though each metal had only two or three gases. No larger cell was tried, and no second code has repeated a film.", "lab_check": "Against hydroxyls' measured O 1s shifts in eight crystalline hydroxides and oxyhydroxides, r²SCAN's were 14% (0.16 eV) off on average, mostly too small, which passes our bar of 25%. LAK's and HSE06's were 12% off. In amorphous InGaZnO₄, ZnGa₂O₄ and ZnAl₂O₄, seven separations of O 1s from a metal's line, less the same in that metal's own oxide, were 92% (0.23 eV) off in r²SCAN, which misses that bar, though the sources themselves scatter by 0.1 to 0.3 eV. The shifts of metal–metal bonds in GaSe and InSe had the right sign and were 33% too small, but are too few for a test. No shift at a vacancy or a hydride was checked.", "series": "XPS shifts: pairs of H in oxygen vacancies in amorphous In–Ga oxide (In:Ga = 2:1)", "cell": {"name": "cell 2, site 149", "atoms_with_no_defect": "In48 Ga24 O108", "side_Å": 13.15, "film's_density_g/cm³": 6.44}, "charge": "+2", "hydrogen_is": "one H on metal and a hydroxyl", "metals_about_the_vacant_site_in_the_perfect_film": "In4", "atoms_within_4_Å_of_the_defect_or_described_below,_by_their_numbers_in_this_cell,_xyz_in_Å": "the vacant site: -0.04 -0.20 -0.22; H 179: 0.00 0.00 0.00; H 180: -2.11 1.89 0.24; O 96: -2.55 1.29 -0.44; O 137: -1.86 2.77 1.54; In 5: 1.54 1.12 -0.02; In 34: -1.02 -1.40 1.32; In 20: -1.06 0.87 -2.01; In 18: -3.98 0.80 1.22; O 164: 0.06 -0.81 -2.64; O 161: -1.80 -2.04 -0.49; In 24: -3.79 2.75 -1.58; In 32: 0.19 -2.59 -1.30; O 145: -2.22 0.10 2.18; In 0: -0.42 3.93 0.58; O 98: -2.39 4.30 -1.01; O 107: 0.63 -2.66 0.77; O 167: 0.27 2.44 -1.26; O 125: 0.49 -0.53 2.78; O 108: 0.82 2.32 1.62; O 90: 2.45 0.07 -1.82; Ga 56: -3.29 3.43 2.58; In 44: -0.77 1.45 2.99; O 149: 3.01 -0.35 0.80; O 154: -5.26 2.12 -0.12; O 77: -1.98 2.46 -3.00; O 127: -4.29 4.21 1.12; In 21: 2.11 -1.87 2.13; O 147: -4.92 2.27 2.54; O 80: -2.66 -0.48 -2.81; O 151: -2.48 2.39 4.01; Ga 50: 1.76 -0.37 -3.59; O 73: 2.45 -2.96 -1.25; O 134: -5.03 -0.64 -0.08", "atoms": [{"line": "O 1s of atom 96", "is": "a hydroxyl's O", "neighbours_(and_how_many_O_each_metal_has)": "In at 2.20 Å (5 O), In at 2.23 Å (6 O), In at 2.25 Å (6 O); H at 1.012 Å", "from_the_defect_Å": 1.01, "in_the_perfect_film": "In at 2.05 Å (6 O), In at 2.08 Å (6 O), In at 2.10 Å (6 O)", "moved_from_there_Å": 0.27, "initial-state_shift_in_r²SCAN_eV": 0.93, "of_which_the_change_from_the_perfect_film_eV": 1.74, "shift_with_the_hole_eV": {"r²SCAN": 1.4, "LAK": 1.52, "HSE06": 1.4}}, {"line": "In 3d of atom 5", "is": "the nearest metal to an H on metal", "neighbours": "O at 2.16, 2.20, 2.24, 2.24 and 2.27 Å; H at 1.90 Å; nearest metal In at 3.27 Å", "from_the_defect_Å": 1.9, "in_the_perfect_film": "O at 2.08, 2.12, 2.24, 2.25, 2.25 and 2.35 Å; nearest metal In at 3.24 Å", "moved_from_there_Å": 0.08, "initial-state_shift_in_r²SCAN_eV": 0.32, "of_which_the_change_from_the_perfect_film_eV": 0.25, "shift_with_the_hole_eV": {"r²SCAN": 0.09, "LAK": 0.12, "HSE06": 0.08}}], "other_atoms_within_4_Å": {"columns": "the atom (and its neighbours), its distance from the defect in Å, its initial-state shift in r²SCAN, and the change in that from the perfect film, in eV", "rows": ["O 137 (In2Ga) 1.59 -0.15 0.43", "In 34 (5 O and 1 H, was 6 O) 2.18 0.11 0.32", "In 20 (5 O and 1 H, was 6 O) 2.33 0.54 0.77", "In 18 (6 O) 2.38 0.57 0.43", "O 164 (In3Ga) 2.50 0.53 0.54", "O 161 (In3) 2.56 0.05 0.30", "In 24 (6 O) 2.62 0.47 0.49", "In 32 (6 O, was 7 O) 2.63 0.21 0.00", "O 145 (In3Ga) 2.64 0.13 0.13", "In 0 (7 O) 2.66 -0.12 0.20", "O 98 (In4) 2.72 0.16 0.21", "O 107 (In3Ga) 2.73 0.01 0.20", "O 167 (In4, was In5) 2.76 0.07 0.08", "O 125 (In3Ga, was In4Ga) 2.87 0.03 0.06", "O 108 (In4) 2.94 -0.10 0.11", "O 90 (In3Ga) 2.97 0.13 0.03", "Ga 56 (5 O) 3.04 -0.19 0.15", "In 44 (6 O) 3.09 0.11 0.09", "O 149 (In4) 3.13 0.62 0.11", "O 154 (In2Ga2) 3.17 0.21 0.33", "O 77 (In4) 3.29 0.07 0.29", "O 127 (InGa2) 3.30 -0.68 0.06", "In 21 (6 O) 3.53 -0.30 -0.03", "O 147 (In2Ga2) 3.65 0.41 0.04", "O 80 (In3Ga) 3.69 0.34 0.26", "O 151 (InGa2, was In2Ga2) 3.82 -0.42 0.09", "Ga 50 (5 O) 3.83 -0.15 0.06", "O 73 (In3Ga) 3.85 0.62 0.05", "O 134 (In3Ga) 3.88 1.04 0.36"]}, "initial-state_shifts_in_r²SCAN_of_the_cell's_106_O_other_than_a_hydroxyl's": {"mean_change_from_the_perfect_film_of_the_19_within_4_Å_eV": 0.19, "greatest_eV": {"here": 1.04, "at_the_same_sites_in_the_perfect_film": 0.73}, "number_over_+0.8_eV": {"here": 2, "at_the_same_sites_in_the_perfect_film": 0}}, "rough_addition_to_the_shifts_beside_the_defect_if_it_were_alone,_with_no_background_or_free_carriers,_as_a_point_charge_in_the_film's_calculated_static_permittivity_eV": 0.35, "mean_seconds_for_one_hole_on_16_vCPUs,_with_the_last_two_starting_from_r²SCAN's_orbitals": {"the start in PBEsol": 278, "r²SCAN": 480, "LAK": 640, "HSE06": 2688}, "run_times": ["r²SCAN ground state, with core levels and field gradients, in VASP, 2 runs (180 to 181 atoms): 728 to 943 s each on 16 vCPUs (AMD EPYC, Intel Xeon).", "single points with a core hole in r²SCAN, then LAK, then HSE06, in VASP, 2 runs (181 atoms): 3,707 to 4,472 s each on 16 vCPUs (AMD EPYC).", "LAK ground state, with core levels and field gradients, in VASP (181 atoms): 1,489 s on 16 vCPUs (AMD EPYC).", "HSE06 ground state, with core levels and field gradients, in VASP (181 atoms): 2,619 s on 16 vCPUs (Intel Xeon)."]}